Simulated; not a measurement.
{"formula": "KTl2GaI4", "space_group": "P2/m", "property": "band gap", "method": {"name": "HSE06, without phonons or spin–orbit coupling, but for the values that name the coupling", "program": "dft", "known_error": "In our tests on ten halides of Tl or Pb, HSE06 without spin–orbit coupling missed the measured gap by 0.3 eV on average, either way."}, "notes": ["The change that spin–orbit coupling makes to the gap is from HSE06 made self-consistent with it.", "In our tests on five halides of Tl or Pb, HSE06's gap with the coupling was 0.4 to 1.0 eV narrower than the measured one.", "Coordinates of k are in the reciprocal axes of the conventional cell."], "values": {"band_gap_eV": 2.54, "gap_type": "direct", "valence_top_at": "zone-boundary point k = (0.5, 0.5, −0.5)", "conduction_bottom_at": "zone-boundary point k = (0.5, 0.5, −0.5)", "least_direct_gap_eV": 2.54, "band_gap_with_spin_orbit_eV": 2.28, "least_direct_gap_with_spin_orbit_eV": 2.28}, "structure": {"cell": {"a": 8.396, "b": 4.831, "c": 8.44, "beta": 109.22}, "sites": [["K", "1a", 0, 0, 0], ["Tl", "1f", 0, 0.5, 0.5], ["Tl", "1g", 0.5, 0, 0.5], ["Ga", "1e", 0.5, 0.5, 0], ["I", "2m", 0.262, 0, 0.7638], ["I", "2n", 0.2551, 0.5, 0.2415]], "relaxed_in": "r²SCAN+rVV10", "starting_structure": "a calculated one from the Alexandria database"}, "ground_state": {"method": "r²SCAN+rVV10", "program": "dft", "energy_above_hull_meV_per_atom": 66, "band_gap_eV": 2.19, "band_gap_with_spin_orbit_eV": 1.94, "magnetic_order": "none"}, "run_times": {"this_property": ["HSE06 single point with band energies, 2 runs (8 atoms): 6 s (12 k-points, bands at 1 k-point) and 25 s (45 k-points, bands at 3 k-points) on 16 vCPUs.", "HSE06+SOC single point with band energies (8 atoms, 12 k-points, bands at 1 k-point): 63 s on 16 vCPUs (Intel Xeon).", "Together these used 25 vCPU-minutes."]}}